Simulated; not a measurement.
{"material": "amorphous SiO₂/largely crystalline HfO₂ with an oxide layer of Gd, at 3.6×10¹⁴ cations/cm²", "family": "thinner and thicker dipole layers between amorphous silica and largely crystalline hafnia", "design": {"dopant": "Gd", "codopant": null, "share": 50, "cations": 4}, "added_cations_1e14_per_cm2": {"Gd": 3.63}, "method": "Learned potentials made this structure. NEP89 quenched the two films, and PET-MAD relaxed them, and then, with every mass set to 25 u, melted the middle of the stack at 5000 K, held it at 3200 K for 4.5 ps, cooled it to 1400 K in 9 ps and then to 100 K, and relaxed it. r²SCAN in VASP at 420 eV (PAW, Γ point, dipole correction) then relaxed it for up to 12 steps, towards 0.12 eV/Å. Atoms tagged 0 stayed where the potentials put them, and those tagged 2 moved as one body. A threshold shift is the vacuum step of a blank, which is the same stack with a layer of HfO₂, less this stack's. The learned potential is poor for open 4f shells, so it melted Y in place of Gd, and only the DFT relaxation tells the two apart. There Gd is trivalent, with its 4f electrons held in the core, so their levels are left out of the gap. Our DFT code has no PAW file of Eu, Gd or Yb with 4f in the core, so VASP calculated these cells. The undoped ones are our DFT code's. The blank's layer has as many cations as this one. What HSE06 adds to the blank is taken from a blank with eight. No cell was tested for whether bonds still join the silica to the hafnia.", "check_against_measurements": "At this dose the method failed its check. With La, Al and Y, mean shifts from the blank were 0.165 V off, where predicting no shift gives 0.166, though the three came out in the measured order. From the stack with no layer, which wasn't the check's zero, they were 0.05 V off. The measured values were interpolated or scaled from other doses, and the other elements and quantities are unchecked at this one. Measured with Gd alone, in other stacks: about −0.35 V from a cap of unknown dose, though +0.11 V without the gate's silicon overlayer (Caraveo-Frescas et al., Applied Physics Letters, 2012).", "limits": "There is no silicon channel, gate metal or fixed charge, and the layer was put at the interface by hand. The potentials have no explicit long-range electrostatics. PET-MAD's energies favour large dipoles more than r²SCAN's do, so it probably exaggerates differences between layers. The slab's free faces can set its gap. The melt's height is fixed by an assumed volume for each oxide, which the added thickness mostly repeats.", "note": "This is one small glass. Its step scatters from glass to glass by 0.6 to 1.2 V, depending on the layer, so only the mean of many is a prediction. A state's shares are of its weight inside VASP's PAW spheres, and another division would give other shares.", "zero_of_the_shifts": "The blank only adds HfO₂ to HfO₂, which should shift nothing, yet its vacuum step lies 0.21 ± 0.05 V from that of the stack with no layer, for an unknown cause. So the zero of these shifts is unsure by about that much, and those from the blank were mostly more negative than the measured ones.", "threshold_shift_of_all_cells_V": {"mean": -0.266, "standard_error": 0.08, "cells": 127, "mean_from_the_stack_with_no_layer": -0.051}, "r2SCAN": {"vacuum_step_hafnia_less_silica_eV": -2.692, "slab_gap_eV": 3.123, "highest_filled_state_shares": {"O": 0.95, "Si": 0.01, "Hf": 0.0, "Gd": 0.04}, "lowest_empty_state_shares": {"O": 0.15, "Si": 0.0, "Hf": 0.85, "Gd": 0.0}, "threshold_shift_V": 1.29, "largest_force_left_eV_per_angstrom": 0.081, "dopants": {"Gd": {"effective_coordination_number": 5.12, "oxygen_bond_angstrom": 2.283, "share_of_its_oxygens_on_Si": 0.52, "share_of_its_oxygens_on_Hf": 0.57}}, "Si_O_Si_bridges": 43, "oxygens_on_one_Si": 11, "O_O_bonds": 0}, "structure_from_the_learned_potentials": {"cell_angstrom": [10.5, 10.5, 28.0], "elements": "O O O Si O Si Si Si Si O O O Si O O Si O O Si O Si O O Si O Si O Si O Si O O O O O Si O O Si O Si O O O O O O Si O O O O O O O Si O Si Si Si Si O Si O O O O O Si O O O O Hf O Hf Hf O O O O O O O O O Hf Hf O O O Hf O Hf O O O O Hf O Hf O O O Hf O Hf Hf O O O O Hf Hf Hf O Hf Hf O Hf O O O Hf Hf Hf O O O Hf O Hf O O O O O O O O Hf O O O Gd O O O Gd O Gd O Gd O", "tags": "1010011110010111110000110000100011111101010100100001000111101011010101002212212212222111212111222221221121112122122111121111221212211121211112221111111111", "positions_angstrom": [[2.988, 5.154, 10.164], [8.64, 5.703, 7.622], [1.903, 9.698, 9.22], [5.654, 4.928, 6.812], [6.681, 10.021, 8.922], [5.462, 0.542, 8.951], [9.698, 3.758, 11.016], [1.806, 6.036, 14.263], [1.678, 4.853, 9.355], [6.353, 4.644, 8.259], [8.553, 8.902, 7.504], [7.23, 2.699, 11.999], [1.719, 0.686, 8.603], [8.58, 10.494, 12.747], [7.059, 6.211, 11.938], [9.406, 9.724, 11.602], [4.287, 9.951, 8.739], [0.43, 10.256, 11.715], [2.967, 1.622, 6.034], [2.766, 3.223, 5.723], [8.082, 9.222, 9.001], [2.188, 3.916, 8.092], [7.652, 7.786, 9.726], [0.959, 1.275, 11.448], [8.873, 7.211, 5.475], [7.969, 4.474, 8.469], [9.904, 9.843, 5.463], [2.728, 4.519, 6.677], [8.978, 4.47, 12.317], [0.227, 0.651, 6.004], [0.451, 7.987, 6.845], [4.494, 1.259, 5.541], [5.579, 4.234, 11.504], [9.057, 10.002, 10.023], [8.455, 4.179, 9.979], [3.217, 8.734, 9.126], [1.472, 1.583, 9.934], [6.34, 8.742, 11.837], [8.563, 2.838, 6.081], [2.133, 1.482, 12.547], [8.208, 5.837, 6.051], [5.399, 1.515, 10.293], [2.876, 1.287, 7.628], [4.688, 2.043, 12.744], [8.455, 3.114, 7.695], [5.592, 3.574, 5.947], [10.175, 2.308, 11.662], [9.53, 8.482, 6.291], [0.432, 0.506, 7.62], [6.58, 5.996, 6.004], [1.726, 0.815, 5.342], [2.45, 6.101, 12.839], [4.114, 5.325, 6.938], [0.811, 6.047, 8.631], [7.326, 1.817, 5.666], [7.503, 7.673, 11.337], [3.935, 10.0, 12.806], [3.532, 1.034, 13.275], [5.261, 9.066, 13.065], [1.43, 6.865, 7.379], [5.663, 2.526, 11.548], [1.761, 5.754, 6.228], [7.176, 4.42, 12.272], [0.542, 4.26, 10.357], [8.563, 4.352, 5.395], [0.822, 4.764, 14.535], [5.712, 1.647, 7.779], [3.753, 7.994, 10.422], [5.797, 2.002, 6.209], [8.988, 8.148, 11.878], [2.737, 7.598, 8.009], [9.898, 2.016, 5.7], [8.225, 3.048, 20.845], [9.699, 10.047, 22.229], [6.435, 6.184, 16.762], [9.7, 3.047, 22.229], [1.861, 8.297, 21.126], [3.69, 6.211, 18.027], [0.494, 4.795, 22.597], [2.974, 6.547, 20.842], [7.021, 4.527, 13.896], [5.695, 6.549, 20.648], [8.553, 1.298, 22.658], [3.302, 4.797, 22.656], [8.223, 6.55, 20.846], [8.999, 6.862, 17.725], [5.607, 2.916, 18.518], [5.984, 9.995, 18.316], [0.494, 8.298, 22.6], [4.632, 1.062, 18.014], [5.694, 10.047, 20.648], [8.221, 1.609, 17.089], [4.051, 3.438, 17.368], [0.124, 6.359, 18.71], [0.448, 3.046, 20.641], [5.743, 1.296, 22.605], [2.977, 3.047, 20.841], [8.554, 8.299, 22.658], [4.448, 3.046, 22.232], [6.98, 1.351, 18.967], [7.112, 1.298, 21.133], [3.301, 1.298, 22.655], [2.217, 10.162, 17.049], [3.379, 1.233, 14.903], [7.113, 4.798, 21.132], [7.214, 10.358, 16.751], [5.56, 6.776, 18.439], [0.679, 10.094, 18.397], [0.445, 10.046, 20.642], [8.78, 5.634, 15.513], [0.446, 6.548, 20.643], [8.555, 4.8, 22.657], [9.868, 7.462, 15.854], [7.11, 8.298, 21.135], [1.864, 4.795, 21.126], [1.719, 1.392, 18.952], [2.6, 4.819, 17.041], [3.018, 1.493, 16.84], [10.257, 9.121, 16.902], [4.445, 10.046, 22.232], [9.491, 4.658, 18.927], [4.991, 7.579, 13.654], [1.57, 4.707, 18.938], [8.108, 4.965, 17.39], [1.862, 1.297, 21.125], [9.699, 6.548, 22.229], [6.845, 8.296, 19.047], [5.743, 4.796, 22.602], [9.427, 3.367, 16.842], [4.446, 6.546, 22.232], [5.698, 3.046, 20.647], [7.9, 10.203, 14.545], [1.579, 2.976, 16.859], [6.909, 3.166, 17.037], [3.301, 8.297, 22.654], [1.042, 7.462, 14.724], [0.494, 1.298, 22.597], [9.761, 1.168, 18.308], [1.437, 8.227, 18.944], [6.592, 4.844, 18.971], [0.29, 3.001, 18.475], [2.973, 10.047, 20.842], [8.222, 10.048, 20.845], [5.742, 8.297, 22.607], [2.708, 7.97, 16.801], [3.037, 5.952, 15.43], [4.715, 8.579, 17.621], [6.038, 9.987, 14.162], [6.741, 6.54, 14.616], [1.051, 6.356, 16.989], [4.08, 6.219, 11.539], [8.676, 1.493, 15.149], [9.422, 3.768, 14.484], [8.315, 8.243, 14.826]]}, "structure_after_r2SCAN": {"cell_angstrom": [10.5, 10.5, 28.0], "elements": "O O O Si O Si Si Si Si O O O Si O O Si O O Si O Si O O Si O Si O Si O Si O O O O O Si O O Si O Si O O O O O O Si O O O O O O O Si O Si Si Si Si O Si O O O O O Si O O O O Hf O Hf Hf O O O O O O O O O Hf Hf O O O Hf O Hf O O O O Hf O Hf O O O Hf O Hf Hf O O O O Hf Hf Hf O Hf Hf O Hf O O O Hf Hf Hf O O O Hf O Hf O O O O O O O O Hf O O O Gd O O O Gd O Gd O Gd O", "tags": "1010011110010111110000110000100011111101010100100001000111101011010101002212212212222111212111222221221121112122122111121111221212211121211112221111111111", "positions_angstrom": [[2.991, 5.15, 10.14], [8.64, 5.703, 7.622], [1.928, 9.709, 9.231], [5.654, 4.928, 6.812], [6.681, 10.021, 8.922], [5.456, 0.532, 8.928], [9.688, 3.762, 10.993], [1.762, 6.041, 14.155], [1.673, 4.849, 9.345], [6.353, 4.644, 8.259], [8.553, 8.902, 7.504], [7.223, 2.682, 11.997], [1.719, 0.686, 8.603], [8.548, 10.498, 12.74], [7.032, 6.222, 11.916], [9.392, 9.733, 11.603], [4.301, 9.933, 8.661], [0.414, 10.27, 11.743], [2.967, 1.622, 6.034], [2.766, 3.223, 5.723], [8.082, 9.222, 9.001], [2.188, 3.916, 8.092], [7.64, 7.789, 9.725], [0.936, 1.288, 11.453], [8.873, 7.211, 5.475], [7.969, 4.474, 8.469], [9.904, 9.843, 5.463], [2.728, 4.519, 6.677], [8.954, 4.504, 12.269], [0.227, 0.651, 6.004], [0.451, 7.987, 6.845], [4.494, 1.259, 5.541], [5.615, 4.226, 11.406], [9.056, 10.005, 10.026], [8.433, 4.166, 9.979], [3.235, 8.74, 9.097], [1.454, 1.577, 9.94], [6.318, 8.736, 11.857], [8.563, 2.838, 6.081], [2.095, 1.532, 12.562], [8.208, 5.837, 6.051], [5.375, 1.483, 10.29], [2.876, 1.287, 7.628], [4.654, 2.121, 12.712], [8.455, 3.114, 7.695], [5.592, 3.574, 5.947], [10.151, 2.321, 11.668], [9.53, 8.482, 6.291], [0.432, 0.506, 7.62], [6.58, 5.996, 6.004], [1.726, 0.815, 5.342], [2.396, 6.104, 12.731], [4.114, 5.325, 6.938], [0.811, 6.047, 8.631], [7.326, 1.817, 5.666], [7.486, 7.688, 11.33], [3.913, 10.079, 12.792], [3.511, 1.111, 13.261], [5.215, 9.113, 13.049], [1.43, 6.865, 7.379], [5.664, 2.525, 11.507], [1.761, 5.754, 6.228], [7.17, 4.42, 12.208], [0.537, 4.248, 10.34], [8.563, 4.352, 5.395], [0.747, 4.804, 14.449], [5.712, 1.647, 7.779], [3.79, 8.034, 10.407], [5.797, 2.002, 6.209], [8.969, 8.156, 11.879], [2.737, 7.598, 8.009], [9.898, 2.016, 5.7], [8.158, 3.1, 20.741], [9.632, 10.099, 22.126], [6.408, 6.22, 16.704], [9.633, 3.099, 22.126], [1.794, 8.349, 21.023], [3.653, 6.291, 17.904], [0.428, 4.847, 22.494], [2.907, 6.599, 20.738], [6.999, 4.535, 13.838], [5.628, 6.601, 20.544], [8.486, 1.35, 22.554], [3.235, 4.849, 22.552], [8.156, 6.602, 20.742], [8.974, 6.912, 17.634], [5.575, 2.966, 18.424], [5.941, 10.038, 18.219], [0.427, 8.35, 22.497], [4.61, 1.116, 17.932], [5.627, 10.099, 20.545], [8.181, 1.656, 17.037], [3.993, 3.49, 17.346], [0.102, 6.426, 18.605], [0.381, 3.098, 20.538], [5.676, 1.349, 22.501], [2.91, 3.099, 20.738], [8.487, 8.351, 22.555], [4.381, 3.098, 22.128], [6.941, 1.402, 18.886], [7.045, 1.35, 21.03], [3.234, 1.35, 22.551], [2.19, 10.232, 16.985], [3.366, 1.312, 14.891], [7.046, 4.85, 21.028], [7.192, 10.395, 16.696], [5.512, 6.838, 18.341], [0.649, 10.126, 18.281], [0.378, 10.098, 20.539], [8.749, 5.655, 15.463], [0.379, 6.6, 20.539], [8.488, 4.852, 22.554], [9.851, 7.456, 15.752], [7.043, 8.351, 21.031], [1.797, 4.848, 21.023], [1.682, 1.449, 18.866], [2.563, 4.876, 16.966], [2.976, 1.568, 16.814], [10.279, 9.116, 16.797], [4.378, 10.099, 22.129], [9.47, 4.726, 18.84], [4.889, 7.65, 13.665], [1.532, 4.768, 18.858], [8.077, 5.019, 17.329], [1.795, 1.35, 21.022], [9.632, 6.6, 22.126], [6.787, 8.35, 18.967], [5.676, 4.849, 22.498], [9.37, 3.396, 16.814], [4.379, 6.598, 22.128], [5.631, 3.098, 20.544], [7.873, 10.221, 14.532], [1.534, 3.045, 16.789], [6.872, 3.216, 16.964], [3.234, 8.349, 22.55], [1.04, 7.491, 14.636], [0.427, 1.35, 22.494], [9.747, 1.201, 18.204], [1.38, 8.275, 18.866], [6.556, 4.896, 18.895], [0.247, 3.053, 18.387], [2.906, 10.1, 20.739], [8.156, 10.1, 20.742], [5.675, 8.349, 22.504], [2.691, 8.031, 16.587], [2.993, 5.923, 15.32], [4.709, 8.631, 17.493], [6.015, 10.021, 14.145], [6.698, 6.574, 14.537], [1.019, 6.383, 16.888], [4.114, 6.228, 11.497], [8.656, 1.502, 15.121], [9.363, 3.738, 14.408], [8.298, 8.27, 14.779]]}, "run_times": ["melt and quench of 2 cells with the learned potential PET-MAD, 64 runs (154 atoms): 1,945 to 4,539 s each on 4 vCPUs (AMD EPYC, Intel Xeon).", "r²SCAN relaxation in VASP, 128 runs (154 atoms): 628 to 22,147 s each on 16 vCPUs (AMD EPYC, Intel Xeon).", "HSE06 single point in VASP, 4 runs (154 atoms): 990 to 1,889 s each on 16 vCPUs (AMD EPYC)."]}